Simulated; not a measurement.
{"formula": "InN", "space_group": "P6_3mc", "property": "the elastic constants, and the bulk, shear and Young's moduli", "method": {"name": "small strains, starting from the crystal as relaxed in LDA", "program": "our DFT code", "run_in": "LDA", "as_run": ["Our DFT code strained the relaxed crystal, in LDA."], "in_general": "The cell is strained slightly along each independent direction, its atoms are relaxed, and the elastic constants are read from the stresses, in the ground state's own method and magnetic order. The moduli are Hill's means for a dense polycrystal at 0 K. They say how a perfect crystal gives at first, and nothing of when it yields or breaks. Our DFT code, VASP or ABINIT gives the forces and stresses, and our own scripts fit the constants to them. Outside our DFT code they also relax the atoms, and they correct VASP's stress for its cutoff."}, "notes": ["Our DFT code strained the relaxed crystal, in LDA."], "structure": {"cell": {"a": 3.503, "c": 5.663}, "sites": [["In", "2b", "1/3", "2/3", 0], ["N", "2b", "1/3", "2/3", 0.3786]], "relaxed_in": "LDA", "starting_structure": "a measured one from the Crystallography Open Database"}, "values": {"bulk_modulus_in_GPa": 147, "shear_modulus_in_GPa": 57, "Young's_modulus_in_GPa": 151}, "notes_on_the_results": {"notes": ["Elastic constants in GPa (atoms relaxed under strains of about 2%, x along a and y in the plane of a and b): C₁₁ = 230, C₁₂ = 116, C₁₃ = 97.2, C₃₃ = 238, C₄₄ = 50.2.", "A polycrystal, by Hill's mean: bulk modulus 147 GPa, shear modulus 56.8 GPa, Young's modulus 151 GPa, Poisson's ratio 0.33."]}, "run_times": {"this_calculation": ["Our DFT code, LDA relaxation in a fixed cell for the elastic constants, 4 runs (4 atoms, 5,733 k-points): from 19 s to 36 s (both of those: 4 steps) on 16 vCPUs (Intel Xeon), summing to 1.8 min."]}}